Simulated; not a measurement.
{"formula": "Y8CuAg2", "space_group": "Cm", "property": "magnetic ground state among collinear orders", "method": {"name": "r²SCAN", "program": "dft", "known_error": "On metals with no moment on V to Ni or in an f shell in our tests, it told rightly whether a magnet has a net moment or is an antiferromagnet in 4 of 7, gave moments to 7 of 18 that have no magnetic order, and made weak magnets' moments several times too large. Its competing phases and elements may have used any of our builds. Put on one zero, their energies agreed within 0.13 meV per atom in nine of ten, but about one magnetic run in fifty ended in another state."}, "notes": ["The moments are spins alone, and a site's is that within a sphere whose radius is about 0.4 of its atom's shortest bond.", "A label such as Y1 counts that element's sites, in the structure's order."], "caution": "Some of these results are doubtful; see the notes after them.", "structure": {"cell": {"a": 7.26, "b": 16.745, "c": 5.992, "beta": 121.11}, "sites": [["Y", "2a", 0, 0, 0], ["Y", "2a", 0.4605, 0, 0.6897], ["Y", "4b", -0.0076, 0.1144, 0.4793], ["Y", "4b", 0.219, 0.3034, 0.8112], ["Y", "4b", 0.4346, 0.1191, 0.1467], ["Cu", "2a", 0.7, 0, 0.4676], ["Ag", "4b", 0.2147, 0.2296, 0.3155]], "relaxed_in": "r²SCAN", "starting_structure": "a calculated one from the Alexandria database"}, "values": {"magnetic_order": "ferromagnetic", "kind_of_order_is_decided_in_this_method": false, "net_moment_μB_per_formula_unit": 0.83, "magnetisation_T": 0.031, "site_moments_μB": {"Y1": 0.09, "Y2": 0.09, "Y3": 0.06, "Y4": -0.05}, "spin_polarisation_at_fermi_level_percent": -11, "list_of_orders": [{"order": "parallel spins", "energy_meV_per_magnetic_atom": 0}, {"order": "no moments", "energy_meV_per_magnetic_atom": 6.0}]}, "ground_state": {"method": "r²SCAN", "program": "dft", "energy_above_hull_meV_per_atom": 108}, "notes_on_the_results": {"notes": ["By their coarse meshes of k-points, the list's energies can be several meV off.", "The polarisation is averaged over about 0.1 eV, and is negative since it favours the minority spin.", "The magnetic order is undecided, since the lowest states are too close to rank with confidence. One of them has no moments, and the values are for another. DFT often gives a metal weak moments that the real one lacks, so this one's may not be real.", "No state is clearly lower than this one, of those found from eight collinear starts. The list's distances and energies, per magnetic atom, are from rougher runs with fewer k-points, on the structure relaxed from parallel spins. With the two compared states relaxed and with the full k-points, the best other state lies 3.4 meV per magnetic atom higher. One rougher run, whose opposed spins are slight within the atomic spheres, ended level with parallel spins, and isn't counted among the other states. The atoms that count as magnetic here are 3/4 of the Y."]}}